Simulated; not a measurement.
{"formula": "LaZr3N4", "space_group": "P6_3/mmc", "property": "electric field gradients and quadrupole couplings", "method": {"name": "r²SCAN", "program": "dft", "known_error": "In our tests on 74 crystals, 83 quadrupole couplings of various elements lay typically 10% from the measured ones, and within 25% four times in five, though small ones can be far off."}, "notes": ["The gradients are for atoms at rest. Vzz is the tensor's principal value of largest size. A coupling is the size of eQVzz/h, for the isotope's tabulated quadrupole moment Q (Stone, IAEA, INDC(NDS)-0833, 2021). A site's number counts its element's sites in the structure's order."], "caution": "Some of these results are doubtful; see the notes after them.", "structure": {"cell": {"a": 3.302, "c": 22.468}, "sites": [["La", "2c", "1/3", "2/3", 0.25], ["Zr", "2a", 0, 0, 0], ["Zr", "4f", "1/3", "2/3", 0.6179], ["N", "4e", 0, 0, 0.1709], ["N", "4f", "1/3", "2/3", 0.058]], "relaxed_in": "r²SCAN", "starting_structure": "a calculated one from the Alexandria database"}, "values": {"sites": {"La": {"Vzz_1e21_V_per_m2": -28.0, "asymmetry": 0.0, "isotope": "139La", "quadrupole_coupling_size_MHz": 139, "highest_NQR_line_MHz": 29.8}, "Zr1": {"Vzz_1e21_V_per_m2": 0.66, "asymmetry": 0.0, "isotope": "91Zr", "quadrupole_coupling_size_MHz": 2.8, "highest_NQR_line_MHz": 0.839}, "Zr2": {"Vzz_1e21_V_per_m2": 1.14, "asymmetry": 0.0, "isotope": "91Zr", "quadrupole_coupling_size_MHz": 4.84, "highest_NQR_line_MHz": 1.45}, "N1": {"Vzz_1e21_V_per_m2": 0.63, "asymmetry": 0.0, "Vzz_axis": "along c", "isotope": "14N", "quadrupole_coupling_size_MHz": 0.311, "highest_NQR_line_MHz": 0.233}, "N2": {"Vzz_1e21_V_per_m2": -0.41, "asymmetry": 0.0, "Vzz_axis": "along c", "isotope": "14N", "quadrupole_coupling_size_MHz": 0.202, "highest_NQR_line_MHz": 0.152}}}, "ground_state": {"method": "r²SCAN", "program": "dft", "energy_above_hull_meV_per_atom": 21, "magnetic_order": "none"}, "notes_on_the_results": {"notes": ["At N2, a coarser mesh of k-points changes the gradient by 6%.", "By Löwdin's projections, N1's p orbital along the axis of Vzz holds 1.37 electrons, and the two across it 1.41 each on average; N2's p orbital along the axis of Vzz holds 1.43 electrons, and the two across it 1.42 each on average. These counts move charge from anions to cations, so they compare only between sites with like neighbours, and to about 0.03 electron. In our tests an imbalance of under 0.2 electron followed the gradient poorly.", "At La, Zr1 and Zr2, a coarser mesh of k-points may change the gradient by up to a quarter, or by 0.04 × 10²¹ V/m² where it is small."]}, "run_times": {"this_property": ["r²SCAN single point with electric field gradients (16 atoms, 1,083 k-points): 8 s on 16 vCPUs (AMD EPYC).", "r²SCAN single point with electric field gradients (16 atoms, 675 k-points): 22 s on 4 vCPUs (AMD EPYC).", "r²SCAN single point (16 atoms, 675 k-points): 33 s on 4 vCPUs (AMD EPYC).", "Together these used 5.8 vCPU-minutes."]}}